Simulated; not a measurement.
{"formula": "Sr2MgWO6", "space_group": "Fm-3m", "property": "dielectric response", "method": {"name": "r²SCAN perturbation theory, at 0 K", "program": "dft", "known_error": "In our tests against measurements, in r²SCAN, electronic permittivities under 5, in transition metals' compounds, were typically 10% off (4 crystals)."}, "notes": ["The indices and the reflectance, at normal incidence, hold well below the gap and above the vibrations, and the polarisability is by Clausius and Mossotti's relation.", "Tensors have x along a and y in the plane of a and b, and a Born tensor is that of the atom at its site's listed position, with a row for each direction of the field.", "The listed frequencies are harmonic, at Γ and transverse, with each degenerate set given once, and a negative one is imaginary. Stability away from Γ wasn't calculated.", "The values leave out spin–orbit coupling.", "The remaining notes are on the crystal's structure and ground state.", "A real form can lie above another if it is made at high pressure or temperature. DFT can also misrank two forms, as r²SCAN puts rutile above anatase, and hcp Co above bcc.", "In a wide-gap oxide of Ti, V, Nb, Ta, Mo or W, the gap in r²SCAN is typically 0 to 15% below the measured edge of absorption, by our tests."], "caution": "Some of these results are doubtful; see the notes after them.", "values": {"static_permittivity": null, "electronic_permittivity": 4.06, "ionic_permittivity": null, "refractive_index": 2.01, "principal_refractive_indices": [2.014, 2.014, 2.014], "birefringence": 0.0, "reflectance_below_the_gap": 0.113, "electronic_polarisability_Å3_per_formula_unit": 14.9, "static_permittivity_tensor": null, "electronic_permittivity_tensor": [[4.06, 0, 0], [0, 4.06, 0], [0, 0, 4.06]], "born_charges_e": [{"site": "Sr", "mean": 2.56}, {"site": "Mg", "mean": 2.78}, {"site": "W", "mean": 6.73}, {"site": "O", "mean": -2.44, "tensor": [[-3.69, 0, 0], [0, -1.81, 0], [0, 0, -1.81]]}], "infrared_active_frequencies_cm-1": [112, 289, 377, 662], "permittivity_that_each_adds": null, "other_optical_frequencies_cm-1": [-113, 122, 226, 448, 625, 873], "highest_polar_longitudinal_frequency_cm-1": 785}, "measured": ["Measured on Sr2MgWO6 (I4/m): highest zone-centre phonon 857 cm⁻¹ (powder, Raman)."], "structure": {"cell": {"a": 7.911}, "sites": [["Sr", "8c", 0.25, 0.25, 0.25], ["Mg", "4a", 0, 0, 0], ["W", "4b", 0.5, 0.5, 0.5], ["O", "24e", 0.2581, 0, 0]], "relaxed_in": "r²SCAN", "starting_structure": "a calculated one from the Materials Project"}, "ground_state": {"method": "r²SCAN", "program": "dft", "energy_above_hull_meV_per_atom": 6, "magnetic_order": "none"}, "notes_on_the_results": {"notes": ["The static permittivity is too unsure to count as a result. A vibration at Γ is imaginary, at 113i cm⁻¹, so in r²SCAN the crystal would distort, unless zero-point motion or heat holds it. The ions' response holds only at a minimum. Moving the atoms along the vibration at 113i cm⁻¹ would lower the space group to I4/m, R-3 or C2/m, or further, depending on how its components are combined. As calculated, the static permittivity would be 27.1.", "The lowest optical vibration's kinetic energy is 100% O, and the highest one's 100% O.", "The structure's symmetry forbids piezoelectricity.", "The remaining notes are on the crystal's structure and ground state.", "The crystal lies 6 meV per atom above another structure of this formula, one from the Materials Project in space group I4/m."]}, "run_times": {"this_property": ["r²SCAN DFPT Γ-point phonons, permittivity and Born charges with their ground state (10 atoms, 4×4×4 k-mesh, further k-points of its own for the field's response): 32 s on 4 vCPUs (AMD EPYC)."]}}